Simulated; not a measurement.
{"formula": "Y2MgS4", "space_group": "Cmc2_1", "property": "orbital make-up of the electronic states", "method": {"name": "r²SCAN, with Löwdin's projections of the states", "program": "our DFT code", "known_error": "In our tests on 61 crystals, our DFT code and VASP agreed within 0.05 eV on a centre and 1 point on a share nine times in ten, but another choice of orbitals often changes a share by 10 to 60% of itself, and typically moves a centre by 0.1 eV, or by 0.3 for an early metal's d and 0.7 for a metal's p."}, "notes": ["Our DFT code projects the states on free atoms' orbitals, made orthogonal by Löwdin's method, and our own script averages over energy, so counts and shares are approximate.", "A shell's centre is the mean energy of the middle 80% of its filled states, over all its element's atoms, and its marks are the means around their 10% and 90% points. Its count includes its share of the bonds, so a formally empty shell has one too.", "Energies are from the valence-band top, and states are counted down to −17 eV. A shell may have gaps between its marks, so its centre is a mean and needn't be a level. Weight in a distant band can pull a mark far out, and the centre too.", "The shares of the highest filled and the lowest empty state are means over any states that are degenerate with them. Those within 0.3 eV can differ, since a flatter band nearby can outweigh that state.", "The rest of the states lies in shells that aren't named, such as most elements' outer s, or in no orbital, as between the atoms. Most metals' empty p shells aren't projected on, so their neighbours' counts and shares take in part of that weight.", "The d shell of Y is wide enough to take in part of the neighbours' states, so its weight in the filled states can be too high.", "The remaining notes are on the crystal's structure and ground state.", "The gap in r²SCAN is typically 20 to 30% too narrow, by our tests."], "caution": "The crystal's structure or ground state is in some doubt; see the notes after the results.", "values": {"filled_shells": {"Y 4d": {"electrons_per_atom": 1.7, "centre_eV": null, "lower_mark_eV": null, "upper_mark_eV": -1.2}, "S 3p": {"electrons_per_atom": 4.9, "centre_eV": -2.1, "lower_mark_eV": -3.7, "upper_mark_eV": -0.8}}, "shares_within_0.3_eV_of_the_valence_band_top_percent": {"S 3p": 94, "Y 4d": 3, "the rest": 2}, "shares_within_0.3_eV_of_the_conduction_band_bottom_percent": {"Y 4d": 81, "S 3p": 9, "the rest": 10}, "shares_of_the_highest_filled_state_percent": {"S 3p": 96, "Y 4d": 2, "the rest": 2}, "shares_of_the_lowest_empty_state_percent": {"Y 4d": 82, "S 3p": 7, "the rest": 11}}, "structure": {"cell": {"a": 3.784, "b": 12.481, "c": 12.851}, "sites": [["Y", "4a", 0, 0.1184, 0], ["Y", "4a", 0, 0.3612, 0.2028], ["Mg", "4a", 0, 0.3751, 0.8394], ["S", "4a", 0, 0.013, 0.7903], ["S", "4a", 0, 0.2604, 0.3896], ["S", "4a", 0, 0.2901, 0.6504], ["S", "4a", 0, 0.4633, 0.0177]], "relaxed_in": "r²SCAN", "starting_structure": "a calculated one from the Materials Project"}, "ground_state": {"method": "r²SCAN", "program": "our DFT code", "energy_above_hull_meV_per_atom": 20, "magnetic_order": "none"}, "notes_on_the_results": {"notes": ["Part of Y 4d lies far down, among the s bands, which pull its lower mark down to −11.8 eV, and can pull its centre too, which comes out at −3.52 eV, so neither is given as a value.", "The remaining notes are on the crystal's structure and ground state.", "Another structure of this formula, one from the Materials Project in space group Fd-3m, lies 9 meV per atom below the crystal."]}, "run_times": {"this_property": ["Our DFT code, r²SCAN single point with density of states (14 atoms, 147 k-points, 1,125-point k-mesh for the density of states): 47 s on 16 vCPUs (AMD EPYC)."]}}